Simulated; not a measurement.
{"material": "amorphous SiO₂/largely crystalline HfO₂ with an oxide layer of 50% Ba and 50% Y, at 3.6×10¹⁴ cations/cm²", "family": "thinner and thicker dipole layers between amorphous silica and largely crystalline hafnia", "design": {"dopant": "Y", "codopant": "Ba", "share": 50, "cations": 4}, "added_cations_1e14_per_cm2": {"Ba": 1.81, "Y": 1.81}, "method": "Learned potentials made this structure. NEP89 quenched the two films, and PET-MAD relaxed them, and then, with every mass set to 25 u, melted the middle of the stack at 5000 K, held it at 3200 K for 4.5 ps, cooled it to 1400 K in 9 ps and then to 100 K, and relaxed it. r²SCAN at 500 eV (PAW, Γ point, dipole correction) then relaxed it for up to 12 steps, towards 0.12 eV/Å. Atoms tagged 0 stayed where the potentials put them, and those tagged 2 moved as one body. The undoped stacks' and crystalline oxides' values were calculated beforehand in the DFT code, with the same PAW files. A threshold shift is the vacuum step of a blank, which is the same stack with a layer of HfO₂, less this stack's. The blank's layer has as many cations as this one. What HSE06 adds to the blank is taken from a blank with eight. No cell was tested for whether bonds still join the silica to the hafnia.", "check_against_measurements": "At this dose the method failed its check. With La, Al and Y, mean shifts from the blank were 0.165 V off, where predicting no shift gives 0.166, though the three came out in the measured order. From the stack with no layer, which wasn't the check's zero, they were 0.05 V off. The measured values were interpolated or scaled from other doses, and the other elements and quantities are unchecked at this one. No measured shift was compared for Ba. Measured with Y alone, in other stacks: −0.14 V for 0.1 nm of its oxide, and −0.22 V for 0.7 nm (Zheng et al., IEEE Transactions on Electron Devices, 2022).", "limits": "There is no silicon channel, gate metal or fixed charge, and the layer was put at the interface by hand. The potentials have no explicit long-range electrostatics. PET-MAD's energies favour large dipoles more than r²SCAN's do, so it probably exaggerates differences between layers. The slab's free faces can set its gap. The melt's height is fixed by an assumed volume for each oxide, which the added thickness mostly repeats.", "note": "This is one small glass. Its step scatters from glass to glass by 0.6 to 1.2 V, depending on the layer, so only the mean of many is a prediction. A state's shares are as the DFT code divides it among the atoms, and another division would give other shares.", "zero_of_the_shifts": "The blank only adds HfO₂ to HfO₂, which should shift nothing, yet its vacuum step lies 0.21 ± 0.05 V from that of the stack with no layer, for an unknown cause. So the zero of these shifts is unsure by about that much, and those from the blank were mostly more negative than the measured ones.", "threshold_shift_of_all_cells_V": {"mean": -0.535, "standard_error": 0.074, "cells": 128, "mean_from_the_stack_with_no_layer": -0.322}, "r2SCAN": {"vacuum_step_hafnia_less_silica_eV": 0.765, "slab_gap_eV": 3.492, "highest_filled_state_shares": {"O": 0.95, "Si": 0.0, "Hf": 0.03, "Y": 0.01, "Ba": 0.01}, "lowest_empty_state_shares": {"O": 0.73, "Si": 0.26, "Hf": 0.0, "Y": 0.0, "Ba": 0.01}, "threshold_shift_V": -1.724, "largest_force_left_eV_per_angstrom": 0.054, "dopants": {"Ba": {"effective_coordination_number": 4.54, "oxygen_bond_angstrom": 2.609, "share_of_its_oxygens_on_Si": 0.12, "share_of_its_oxygens_on_Hf": 0.88}, "Y": {"effective_coordination_number": 5.85, "oxygen_bond_angstrom": 2.257, "share_of_its_oxygens_on_Si": 0.1, "share_of_its_oxygens_on_Hf": 0.9}}, "Si_O_Si_bridges": 47, "oxygens_on_one_Si": 2, "O_O_bonds": 0}, "structure_from_the_learned_potentials": {"cell_angstrom": [10.5, 10.5, 28.0], "elements": "O O O Si O O Si Si O O O O O O Si O O Si Si O O O Si O O Si Si Si Si O O O Si Si O O O O O O O O O Si O Si O O O O O O Si Si Si O Si O Si O Si O O Si O Si Si O O O O O O O Hf O O O Hf O O O Hf O O O O Hf Hf Hf O Hf Hf Hf O Hf Hf O Hf O Hf Hf O O O Hf Hf O O O O O Hf O O O Hf O O O Hf Hf O Hf O Hf Hf O O O O O O O O O Hf O O O O O O O Y O Ba O O Y O O Ba", "tags": "001010111011001110000110000011110101011110001100110011000111111100001100212122211211121222112121112111212212211112122212222121111112221122221212111111111", "positions_angstrom": [[1.993, 1.491, 8.827], [4.124, 2.274, 7.43], [2.772, 9.512, 13.144], [9.264, 4.665, 5.906], [8.81, 9.019, 10.056], [5.684, 2.677, 5.398], [4.8, 10.098, 9.469], [3.762, 3.683, 11.268], [8.126, 0.998, 10.103], [8.797, 4.752, 7.46], [7.291, 8.254, 12.118], [0.457, 6.043, 9.975], [2.145, 7.383, 7.89], [10.11, 0.345, 8.582], [6.422, 5.028, 10.674], [9.846, 7.781, 12.067], [3.48, 3.495, 9.707], [0.971, 0.713, 7.819], [4.201, 2.12, 5.824], [4.209, 0.537, 5.462], [8.827, 8.846, 5.915], [4.217, 2.338, 12.06], [8.697, 10.347, 9.132], [0.707, 1.694, 6.536], [6.186, 9.282, 5.895], [2.077, 8.446, 6.657], [9.853, 7.606, 6.225], [4.667, 9.713, 6.283], [5.361, 1.261, 11.659], [4.692, 7.889, 11.968], [7.688, 4.68, 11.661], [6.551, 4.358, 9.212], [0.854, 7.152, 8.855], [9.116, 3.916, 11.306], [7.365, 2.613, 7.529], [5.032, 4.685, 11.427], [4.688, 10.034, 7.871], [3.532, 9.669, 10.428], [1.644, 6.614, 12.24], [1.047, 8.312, 10.056], [5.096, 10.365, 12.389], [10.065, 7.369, 7.851], [2.804, 2.816, 5.251], [7.881, 3.848, 8.447], [5.258, 1.066, 10.033], [8.271, 1.232, 11.695], [1.689, 9.894, 7.262], [1.978, 3.761, 7.528], [10.322, 4.709, 12.05], [6.406, 6.592, 10.37], [3.549, 8.567, 5.982], [7.71, 10.076, 7.918], [3.863, 9.341, 12.024], [1.282, 5.075, 12.707], [2.926, 2.761, 8.397], [8.186, 3.61, 5.232], [1.425, 3.113, 6.143], [5.979, 9.061, 9.906], [8.73, 8.872, 11.66], [8.83, 10.345, 12.346], [6.056, 7.973, 11.076], [9.257, 2.456, 12.016], [6.811, 1.745, 12.168], [0.602, 7.235, 11.188], [9.304, 6.249, 5.489], [7.235, 2.443, 5.907], [7.643, 9.903, 6.308], [7.726, 0.898, 5.616], [8.979, 3.659, 9.698], [2.431, 4.116, 12.046], [0.268, 4.088, 5.572], [0.856, 7.983, 5.674], [8.274, 4.763, 22.715], [9.329, 8.229, 19.04], [1.73, 3.01, 22.339], [9.31, 3.015, 17.072], [8.272, 1.264, 22.711], [0.258, 10.011, 20.954], [9.645, 8.26, 21.24], [4.107, 1.246, 19.042], [6.834, 8.256, 18.8], [0.256, 3.012, 20.952], [5.296, 8.283, 17.396], [6.479, 6.569, 16.918], [6.453, 2.985, 16.979], [2.981, 10.018, 20.756], [4.123, 8.286, 19.158], [1.73, 10.011, 22.341], [1.731, 6.51, 22.335], [6.981, 6.51, 22.343], [1.537, 1.155, 18.68], [2.674, 3.01, 18.655], [4.396, 8.263, 21.237], [2.702, 9.988, 18.782], [3.025, 8.263, 22.707], [8.008, 10.015, 18.556], [7.935, 6.534, 18.573], [9.457, 10.13, 17.05], [6.977, 3.01, 22.34], [3.823, 9.856, 17.187], [7.891, 2.974, 18.571], [0.051, 4.709, 17.538], [0.582, 1.262, 22.767], [6.453, 9.986, 17.034], [3.025, 4.76, 22.706], [9.644, 1.261, 21.24], [0.116, 1.353, 17.24], [5.833, 8.265, 22.768], [5.506, 3.01, 20.949], [4.465, 0.935, 15.357], [1.584, 8.328, 18.617], [4.072, 4.73, 19.07], [5.31, 1.254, 17.224], [2.983, 6.512, 20.751], [3.95, 6.548, 17.294], [5.509, 6.513, 20.953], [4.392, 1.26, 21.24], [0.584, 4.764, 22.765], [1.519, 0.629, 15.875], [8.232, 10.011, 20.756], [6.98, 10.011, 22.34], [9.642, 4.761, 21.24], [8.275, 8.261, 22.713], [5.273, 4.724, 17.286], [0.584, 8.258, 22.766], [2.599, 6.48, 18.723], [3.068, 9.873, 15.211], [4.647, 5.038, 15.28], [1.707, 8.403, 15.558], [9.385, 1.288, 19.065], [6.83, 4.779, 18.726], [8.231, 6.511, 20.757], [0.259, 6.51, 20.946], [5.832, 4.761, 22.764], [1.313, 3.146, 17.039], [9.333, 4.752, 19.13], [4.396, 4.761, 21.235], [5.83, 1.26, 22.766], [2.978, 3.007, 20.752], [3.023, 1.263, 22.715], [1.505, 4.725, 19.036], [8.228, 3.015, 20.756], [1.384, 6.182, 17.0], [5.511, 10.012, 20.947], [0.07, 8.144, 17.039], [1.434, 5.035, 14.276], [6.427, 6.586, 14.396], [4.519, 8.213, 15.286], [9.252, 6.318, 17.008], [2.868, 6.565, 15.347], [3.969, 3.033, 17.15], [6.857, 1.238, 18.772], [2.929, 2.856, 14.824]]}, "structure_after_r2SCAN": {"cell_angstrom": [10.5, 10.5, 28.0], "elements": "O O O Si O O Si Si O O O O O O Si O O Si Si O O O Si O O Si Si Si Si O O O Si Si O O O O O O O O O Si O Si O O O O O O Si Si Si O Si O Si O Si O O Si O Si Si O O O O O O O Hf O O O Hf O O O Hf O O O O Hf Hf Hf O Hf Hf Hf O Hf Hf O Hf O Hf Hf O O O Hf Hf O O O O O Hf O O O Hf O O O Hf Hf O Hf O Hf Hf O O O O O O O O O Hf O O O O O O O Y O Ba O O Y O O Ba", "tags": "001010111011001110000110000011110101011110001100110011000111111100001100212122211211121222112121112111212212211112122212222121111112221122221212111111111", "positions_angstrom": [[1.993, 1.491, 8.827], [4.124, 2.274, 7.43], [2.481, 9.161, 12.985], [9.264, 4.665, 5.906], [8.822, 8.975, 10.045], [5.684, 2.677, 5.398], [4.755, 10.024, 9.479], [3.702, 3.622, 11.262], [8.088, 0.93, 10.136], [8.797, 4.752, 7.46], [7.253, 8.238, 12.106], [0.508, 5.975, 9.913], [2.145, 7.383, 7.89], [10.11, 0.345, 8.582], [6.326, 4.988, 10.64], [9.803, 7.652, 12.026], [3.533, 3.469, 9.678], [0.971, 0.713, 7.819], [4.201, 2.12, 5.824], [4.209, 0.537, 5.462], [8.827, 8.846, 5.915], [4.181, 2.311, 12.078], [8.698, 10.318, 9.147], [0.707, 1.694, 6.536], [6.186, 9.282, 5.895], [2.077, 8.446, 6.657], [9.853, 7.606, 6.225], [4.667, 9.713, 6.283], [5.238, 1.14, 11.718], [4.634, 7.797, 11.925], [7.529, 4.515, 11.638], [6.524, 4.375, 9.158], [0.854, 7.152, 8.855], [8.964, 3.79, 11.29], [7.365, 2.613, 7.529], [4.927, 4.688, 11.41], [4.688, 10.034, 7.871], [3.463, 9.534, 10.358], [1.537, 6.39, 12.298], [1.048, 8.238, 10.115], [4.806, 10.286, 12.435], [10.065, 7.369, 7.851], [2.804, 2.816, 5.251], [7.881, 3.848, 8.447], [5.17, 0.983, 10.085], [8.203, 1.099, 11.743], [1.689, 9.894, 7.262], [1.978, 3.761, 7.528], [10.161, 4.656, 11.888], [6.397, 6.552, 10.384], [3.549, 8.567, 5.982], [7.71, 10.076, 7.918], [3.689, 9.176, 11.978], [1.108, 4.826, 12.606], [2.926, 2.761, 8.397], [8.186, 3.61, 5.232], [1.425, 3.113, 6.143], [5.952, 9.009, 9.908], [8.719, 8.782, 11.655], [8.863, 10.247, 12.356], [6.021, 7.928, 11.093], [9.129, 2.373, 12.059], [6.72, 1.493, 12.244], [0.593, 7.103, 11.205], [9.304, 6.249, 5.489], [7.235, 2.443, 5.907], [7.643, 9.903, 6.308], [7.726, 0.898, 5.616], [8.919, 3.556, 9.682], [2.275, 3.956, 11.882], [0.268, 4.088, 5.572], [0.856, 7.983, 5.674], [7.631, 4.03, 22.646], [8.712, 7.5, 18.937], [1.087, 2.278, 22.27], [8.713, 2.295, 16.997], [7.629, 0.531, 22.642], [-0.384, 9.279, 20.885], [9.002, 7.528, 21.172], [3.479, 0.524, 18.967], [6.214, 7.538, 18.768], [-0.386, 2.28, 20.883], [4.711, 7.578, 17.372], [5.906, 5.88, 16.857], [5.865, 2.258, 16.916], [2.338, 9.285, 20.687], [3.495, 7.583, 19.091], [1.088, 9.278, 22.272], [1.088, 5.777, 22.266], [6.338, 5.778, 22.274], [0.92, 0.423, 18.58], [2.066, 2.29, 18.581], [3.754, 7.53, 21.169], [2.095, 9.267, 18.715], [2.382, 7.53, 22.638], [7.416, 9.292, 18.484], [7.339, 5.819, 18.505], [8.877, 9.409, 16.956], [6.335, 2.278, 22.271], [3.233, 9.148, 17.109], [7.288, 2.244, 18.505], [-0.55, 3.993, 17.477], [-0.061, 0.529, 22.698], [5.878, 9.261, 16.968], [2.382, 4.028, 22.637], [9.002, 0.528, 21.171], [-0.486, 0.641, 17.148], [5.191, 7.532, 22.699], [4.864, 2.277, 20.881], [3.893, 0.259, 15.293], [0.981, 7.616, 18.502], [3.442, 3.997, 18.991], [4.712, 0.539, 17.178], [2.34, 5.78, 20.683], [3.39, 5.837, 17.27], [4.866, 5.78, 20.884], [3.749, 0.528, 21.171], [-0.059, 4.031, 22.696], [0.947, -0.048, 15.768], [7.59, 9.279, 20.688], [6.337, 9.279, 22.271], [9.0, 4.029, 21.171], [7.632, 7.528, 22.644], [4.687, 4.005, 17.234], [-0.059, 7.526, 22.697], [1.986, 5.757, 18.664], [2.501, 9.216, 15.141], [4.115, 4.358, 15.212], [1.132, 7.73, 15.409], [8.761, 0.562, 18.973], [6.212, 4.062, 18.652], [7.588, 5.779, 20.688], [-0.384, 5.778, 20.877], [5.19, 4.028, 22.696], [0.722, 2.444, 16.947], [8.705, 4.026, 19.048], [3.753, 4.028, 21.167], [5.188, 0.528, 22.697], [2.335, 2.274, 20.684], [2.381, 0.53, 22.647], [0.881, 4.002, 18.968], [7.586, 2.282, 20.687], [0.801, 5.472, 16.925], [4.868, 9.28, 20.878], [-0.52, 7.423, 16.932], [1.083, 4.502, 14.134], [5.834, 5.967, 14.358], [3.952, 7.525, 15.209], [8.664, 5.593, 16.922], [2.343, 5.921, 15.351], [3.378, 2.321, 17.077], [6.238, 0.51, 18.709], [2.367, 2.195, 14.757]]}, "run_times": ["melt and quench of 2 cells with the learned potential PET-MAD, 64 runs (153 atoms): 1,870 to 5,090 s each on 4 vCPUs (AMD EPYC, Intel Xeon).", "r²SCAN relaxation, 128 runs (153 atoms): 103 to 1,250 s each on 16 vCPUs (AMD EPYC, Intel Xeon).", "HSE06 single point, 4 runs (153 atoms): 381 to 768 s each on 16 vCPUs (AMD EPYC, Intel Xeon)."]}